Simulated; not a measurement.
{"material": "amorphous As₃₅Te₆₀Se₅", "nominal_atomic_percent": {"As": 35.0, "Se": 5.0, "Te": 60.0}, "how_its_cells_were_made": "A learned potential (a NEP) cooled 6 melts of about 100 atoms (starting temperature 1200 K) at 0.7 K/ps, under 0.3 GPa, and another, PET-MAD, annealed them. VASP, in r²SCAN+rVV10 without spin, then relaxed each glass's atoms and volume at 0 K. The melts were cooled under a load, which was chosen to bring six trial glasses near their measured densities. So fast a quench leaves more disorder than a real glass has, and the composition may really crystallise or unmix.", "cells": 6, "density": {"method": "The volume that VASP's r²SCAN+rVV10 gave after the learned potential's quench.", "known_error": "It was about 4% under the measured density in 32 chalcogenide glasses and films.", "g_per_cm3": 5.33}, "thermal_conductivity": {"method": "Calculated by the harmonic theory of Allen and Feldman, in r²SCAN+rVV10 without spin, by our plane-wave PAW DFT code. That relaxed each cell's atoms again at its volume, to 0.003 eV/Å, and found its force constants by perturbation theory, at 300 eV and Γ. They were interpolated to 4×4×4 wavevectors, with the long-ranged forces of the Born charges. Those forces are left out in cells 1, 3, 4, 5 and 6, where the filled and empty levels at that k-point, which may be a defect's, lie within 0.5 eV, and the levels there are smeared by 0.05 eV. A mode's diffusivity sums its couplings to the others by the heat flux, and we gave that sum's delta function a Gaussian's standard deviation of 0.28 to 0.3 meV, which is four spacings of the lower half of the modes. The modes have Bose–Einstein statistics, and the structure is frozen at every temperature. Anharmonicity, the long free paths of sound waves, any electrons' heat and a film's interfaces are left out.", "known_error": "It usually reads low, and it failed its check on changes. For about 35 chalcogenide glasses and films at room temperature, it gave a median of about 0.75 of the measured value, and 0.6 to 1.15 for eight in ten. Most bulk selenides read about 0.7, as did Ge₂Sb₂Te₅, the best-measured film, while one laboratory's films and two Te-rich glasses mostly read high. It followed the changes among bulk Ge–Ga–Se glasses, but among like tellurides it did worse than assuming none. Other temperatures are unchecked, and many such glasses soften or crystallise below 600 K.", "numerical_tests": "In tests on about ten chalcogenide cells, another k-point moved the value at 300 K by up to 4%, and the recommended 500 eV by about 1% at most. Leaving out the Born charges' forces lowered it by 2 to 6%. VASP's force constants, with our own sum, gave 7% more in one cell. Twice the atoms moved GeSe₂'s by −1 ± 3%.", "cautions": ["Some of these results are doubtful; see the notes after them."], "at_300_k_w_per_m_k": 0.132, "its_standard_error_over_the_cells": 0.002, "by_cell_at_300_k_w_per_m_k": {"1": 0.138, "2": 0.133, "3": 0.124, "4": 0.128, "5": 0.137, "6": 0.132}, "thermal_diffusivity_at_300_k_mm2_per_s": 0.109, "by_temperature_w_per_m_k": {"100 K": 0.125, "150 K": 0.129, "200 K": 0.131, "250 K": 0.132, "300 K": 0.132, "400 K": 0.133, "500 K": 0.133, "600 K": 0.133}, "notes_on_the_results": {"cautions": ["In cells 1, 2, 3, 4 and 5, some interpolated modes away from Γ are imaginary, and are left out."]}}, "minimum_thermal_conductivity": {"method": "Cahill and Pohl's formula, for comparison, with the speeds of sound from Voigt's averages of VASP's r²SCAN+rVV10 elastic constants. For those a learned potential proposed how the ions follow a strain.", "known_error": "It reads high. For about 35 chalcogenides, the value at 300 K was a median 1.3 times the measured one, and 1.1 to 2.1 for eight in ten. Such cells' Young's moduli average about 14% under the measured ones, so the speeds are probably a little low.", "longitudinal_and_transverse_speeds_km_per_s": [2.17, 1.16], "at_300_k_w_per_m_k": 0.24, "at_high_temperature_w_per_m_k": 0.24}, "thermodynamics": {"method": "Our harmonic sums over the same r²SCAN+rVV10 modes of our DFT code, at constant volume.", "known_error": "They weren't checked against measurements. They leave out anharmonicity, expansion, the glass transition and the configurational entropy.", "heat_capacity_j_per_g_k": {"100 K": 0.184, "150 K": 0.208, "200 K": 0.218, "250 K": 0.223, "300 K": 0.226, "400 K": 0.229, "500 K": 0.231, "600 K": 0.232}, "vibrational_entropy_at_300_k_j_per_k_and_mole_of_atoms": 47.4, "zero_point_energy_mev_per_atom": 20.4}, "vibrations": {"method": "Our sums over the same harmonic r²SCAN+rVV10 modes and Allen–Feldman diffusivities of our DFT code, with the cells pooled. A participation ratio is 1 where all atoms share a mode's energy equally.", "known_error": "They weren't checked against measurements. In four cells of various glasses, VASP's wavenumbers agreed within about 5 cm⁻¹ (root mean square). So small a cell describes the lowest band poorly, and overstates a localised mode's participation ratio.", "columns": ["per cent of the modes", "their mean diffusivity in mm²/s", "per cent of the conductivity at 300 K", "their mean participation ratio at Γ", "per cent of the infrared intensity at Γ, by the Born charges of cell 2"], "by_wavenumber_per_cm": {"0 to 20": [3.9, 0.456, 16.9, 0.38, 0.6], "20 to 40": [12.5, 0.247, 29.1, 0.46, 3.7], "40 to 60": [14.3, 0.174, 23.5, 0.44, 7.7], "60 to 80": [14.2, 0.121, 16.0, 0.42, 13.7], "80 to 100": [10.6, 0.073, 7.2, 0.35, 10.5], "100 to 120": [6.3, 0.039, 2.3, 0.21, 5.8], "120 to 140": [3.4, 0.021, 0.6, 0.09, 11.9], "140 to 160": [4.5, 0.019, 0.8, 0.09, 13.5], "160 to 180": [7.4, 0.016, 1.1, 0.1, 11.4], "180 to 200": [9.0, 0.018, 1.5, 0.12, 10.0], "200 to 220": [6.8, 0.013, 0.8, 0.09, 5.4], "220 to 240": [4.4, 0.005, 0.2, 0.05, 3.8], "240 to 260": [2.2, 0.002, 0.0, 0.04, 1.2], "260 to 280": [0.5, 0.0, 0.0, 0.03, 0.7]}}, "run_times": ["r²SCAN+rVV10 relaxation, perturbation theory and Allen–Feldman sums in our DFT code, 5 runs (98 to 102 atoms): 1,156 to 3,944 s each on 16 vCPUs (AMD EPYC).", "r²SCAN+rVV10 relaxation, perturbation theory with a field and Allen–Feldman sums in our DFT code (102 atoms): 3,785 s on 16 vCPUs (AMD EPYC)."]}